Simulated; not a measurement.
{"formula": "Ti2SnO6", "space_group": "P-31m", "property": "orbital make-up of the electronic states", "method": {"name": "r²SCAN, with Löwdin's projections of the states", "program": "our DFT code", "known_error": "In our tests on 61 crystals, our DFT code and VASP agreed within 0.05 eV on a centre and 1 point on a share nine times in ten, but another choice of orbitals often changes a share by 10 to 60% of itself, and typically moves a centre by 0.1 eV, or by 0.3 for an early metal's d and 0.7 for a metal's p."}, "notes": ["Our DFT code projects the states on free atoms' orbitals, made orthogonal by Löwdin's method, and our own script averages over energy, so counts and shares are approximate.", "A shell's centre is the mean energy of the middle 80% of its filled states, over all its element's atoms, and its marks are the means around their 10% and 90% points. Its count includes its share of the bonds, so a formally empty shell has one too.", "What a shell has below the lowest energy that is counted, as in the 2s bands of N, O and F, is left out, so its count can be short.", "Energies are from the valence-band top, and states are counted down to −12 eV, or −17 for Sn 5s. A shell may have gaps between its marks, so its centre is a mean and needn't be a level. Weight in a distant band can pull a mark far out, and the centre too.", "The shares of the highest filled and the lowest empty state are means over any states that are degenerate with them. Those within 0.3 eV can differ, since a flatter band nearby can outweigh that state.", "The rest of the states lies in shells that aren't named, such as most elements' outer s, or in no orbital, as between the atoms. Most metals' empty p shells aren't projected on, so their neighbours' counts and shares take in part of that weight.", "These states are calculated without spin–orbit coupling, which would split Sn 5p.", "The remaining notes are on the crystal's structure and ground state.", "The gap in r²SCAN is typically 20 to 30% too narrow, by our tests."], "values": {"filled_shells": {"Ti 3d": {"electrons_per_atom": 1.9, "centre_eV": -3.23, "lower_mark_eV": -5.0, "upper_mark_eV": -1.3}, "Sn 5s": {"electrons_per_atom": 0.6, "centre_eV": -6.71, "lower_mark_eV": -7.0, "upper_mark_eV": -4.8}, "Sn 5p": {"electrons_per_atom": 0.8, "centre_eV": -4.3, "lower_mark_eV": -5.1, "upper_mark_eV": -2.2}, "O 2p": {"electrons_per_atom": 4.9, "centre_eV": -2.43, "lower_mark_eV": -4.9, "upper_mark_eV": -0.5}}, "shares_within_0.3_eV_of_the_valence_band_top_percent": {"O 2p": 96, "Ti 3d": 3, "the rest": 1}, "shares_within_0.3_eV_of_the_conduction_band_bottom_percent": {"Ti 3d": 63, "Sn 5s": 18, "O 2p": 12, "Sn 5p": 3, "the rest": 4}, "shares_of_the_highest_filled_state_percent": {"O 2p": 99, "the rest": 1}, "shares_of_the_lowest_empty_state_percent": {"Ti 3d": 62, "Sn 5s": 20, "O 2p": 10, "Sn 5p": 3, "the rest": 4}}, "structure": {"cell": {"a": 5.012, "c": 4.449}, "sites": [["Ti", "2c", "1/3", "2/3", 0], ["Sn", "1b", 0, 0, 0.5], ["O", "6k", 0.3435, 0, 0.2356]], "relaxed_in": "r²SCAN", "starting_structure": "a calculated one from the Alexandria database"}, "ground_state": {"method": "r²SCAN", "program": "our DFT code", "energy_above_hull_meV_per_atom": 45, "magnetic_order": "none"}, "run_times": {"this_property": ["Our DFT code, r²SCAN single point with density of states (9 atoms, 6×6×6 k-mesh, 13×13×13 k-mesh for the density of states): 7 s on 16 vCPUs (AMD EPYC)."]}}